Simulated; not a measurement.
{"material": "amorphous Si₆₄Al₃₆ oxynitride with 8% N", "family": "silicate glasses and oxynitrides", "design": {"base": "Si", "second": "Al", "second_percent": 36, "third": null, "third_percent": 0, "fourth": null, "fourth_percent": 0, "nitrogen": 8}, "nominal_atomic_percent": {"Al": 13.09, "N": 5.09, "O": 58.55, "Si": 23.27}, "method": "One cell of this glass, which learned potentials quenched from the melt and DFT then relaxed. One cell's values scatter about the glass's. Springs kept the hot anions from pairing. So fast a quench leaves more disorder than a real glass has, and the composition may really crystallise or unmix. VASP then calculated the cells in r²SCAN+rVV10 at one k-point, without spin. A cell counts as relaxed if no force is over 0.15 eV/Å. A learned potential proposes how the ions follow a strain or a field, and directions in which it slides are pinned. That can leave one cell's modulus a fifth too high. The moduli are Voigt's averages, an upper bound. Neighbours are counted within 1.32 times the cation's usual distance to its three nearest anions, and their means are over the cations. The mean bond length averages each kind of bond's median. The formation energy is from the elements' crystals and molecules, whose runs had their own cutoff and k-meshes, with no correction. The electrons' responses are plain r²SCAN's. The spectrum is of independent electrons on a finer mesh, with the empty bands raised by HSE06's shift. Tauc's line is fitted where α is 30,000 to 200,000 per cm, and no gap is given where it ends well below the cells' lowest transitions. The index is at 633 nm, from ε∞ in a finite field, with that spectrum's dispersion.", "check_against_measurements": {"summary": "Against measurements on dense films and bulk glasses of oxides and oxynitrides, this method's mean error, and its root-mean-square error in a change, were: density 1% low and 5% (45 cases); Young's modulus 18% low and 21% (29 cases); index 1% high and 3% (34 cases); dielectric constant κ 3% low and 37% (76 cases); Tauc gap 13% low and 23% (31 cases, and 1 with no value). Over amorphous materials of all sorts, they were 1% high and 2% for 50 bond lengths, and 1% high and 13% for 53 coordination numbers. No formation energy or thermal conductivity was compared.", "properties": {"density": {"bar": "met", "least_change_taken_as_resolved": "12%"}, "Young's modulus": {"bar": "missed, with an error in a change of 21% (23% among films), against a bar of 11% and 64% for predicting no change", "least_change_taken_as_resolved": "26%"}, "refractive index": {"bar": "missed, with an error in a change of 4.1% among films, against a bar of 3.5% and 19% for predicting no change", "least_change_taken_as_resolved": "7%"}, "dielectric constant κ": {"bar": "missed, with an error in a change of 37% (45% among films), against a bar of 15% and 90% for predicting no change", "least_change_taken_as_resolved": "57%"}, "Tauc gap": {"bar": "missed, with an error in a change of 23%, against a bar of 9% and 39% for predicting no change", "least_change_taken_as_resolved": "26%"}, "mean bond length": {"bar": "missed, with an error in a change of 2.7% among films, against a bar of 2% and 22% for predicting no change", "least_change_taken_as_resolved": "4%"}, "mean coordination number": {"bar": "missed, with an error in a change of 13% (15% among films), against a bar of 10% and 69% for predicting no change", "least_change_taken_as_resolved": "17%"}}}, "atoms_in_the_cell": {"Al": 13, "N": 5, "O": 58, "Si": 23}, "density_g_per_cm3": 2.534, "youngs_modulus_gpa": 88.077, "mean_coordination": 4.083, "mean_bond_length_angstrom": 1.696, "formation_energy_ev_per_atom": -2.839, "static_dielectric_constant": 5.325, "refractive_index": 1.567, "tauc_gap_ev": 6.482, "bulk_modulus_gpa": 66.703, "shear_modulus_gpa": 34.407, "electronic_dielectric_constant": 2.422, "hse06_gap_between_levels_at_gamma_ev": 5.667, "failures": [], "structure_from_the_learned_potential": {"cubic_cell_side_angstrom": 10.934, "positions_angstrom": {"Al": [[8.188, 7.107, 7.579], [2.525, 4.136, 1.084], [7.869, 9.667, 7.915], [6.812, 8.406, 5.239], [8.056, 6.961, 2.791], [3.008, 10.518, 2.42], [1.605, 2.076, 3.752], [6.139, 5.813, 4.448], [3.516, 4.439, 8.718], [9.748, 3.037, 3.668], [6.544, 3.031, 4.375], [4.083, 8.53, 4.547], [1.937, 7.901, 2.067]], "N": [[4.093, 5.265, 1.231], [2.514, 5.235, 10.137], [5.982, 1.445, 5.07], [9.649, 10.774, 2.984], [5.326, 4.635, 8.906]], "O": [[2.65, 2.586, 0.344], [5.7, 2.208, 7.828], [5.156, 7.191, 4.943], [10.124, 0.204, 0.418], [9.275, 3.285, 5.994], [6.501, 5.872, 2.668], [2.435, 3.575, 2.863], [7.051, 8.347, 6.998], [10.547, 2.203, 2.276], [2.875, 8.936, 5.677], [10.545, 4.56, 3.623], [8.89, 4.004, 0.349], [0.385, 9.341, 4.7], [10.772, 5.06, 9.498], [2.925, 5.179, 5.101], [1.536, 0.355, 3.283], [4.311, 0.469, 3.124], [0.584, 4.496, 6.129], [9.993, 0.612, 8.792], [8.898, 5.819, 6.727], [6.93, 0.006, 2.953], [0.146, 2.235, 4.793], [0.815, 9.316, 7.254], [6.912, 4.456, 5.515], [6.947, 2.666, 10.089], [7.766, 3.786, 7.938], [8.112, 9.523, 4.839], [0.48, 4.616, 1.07], [4.155, 1.05, 9.728], [5.012, 4.103, 4.024], [2.629, 7.596, 0.528], [0.794, 9.195, 2.091], [7.591, 6.918, 4.532], [4.681, 6.98, 9.937], [7.143, 0.114, 7.217], [6.377, 3.529, 1.513], [8.193, 1.606, 1.2], [1.12, 7.048, 5.874], [6.585, 5.688, 0.188], [10.762, 9.3, 9.814], [8.169, 9.975, 9.613], [3.262, 8.791, 2.971], [1.646, 0.901, 9.458], [7.95, 8.621, 2.356], [0.825, 7.247, 8.762], [4.382, 0.441, 7.098], [2.875, 2.496, 4.942], [9.507, 6.341, 2.077], [7.258, 6.624, 8.91], [0.414, 2.331, 7.532], [3.198, 2.87, 8.058], [2.811, 10.876, 0.766], [2.243, 5.427, 7.715], [10.856, 2.653, 10.18], [9.389, 8.397, 7.828], [8.053, 2.969, 3.586], [1.243, 6.451, 2.708], [5.463, 9.665, 4.736]], "Si": [[3.543, 6.402, 0.037], [1.325, 8.686, 5.849], [2.781, 1.119, 10.645], [0.271, 10.114, 3.281], [1.249, 5.772, 9.121], [10.42, 4.071, 10.768], [10.86, 5.574, 2.445], [7.616, 2.971, 0.6], [6.453, 3.386, 8.749], [4.107, 1.576, 8.224], [5.913, 0.91, 6.647], [5.66, 0.194, 3.927], [3.39, 3.849, 4.246], [6.0, 6.05, 9.654], [8.227, 4.408, 6.526], [10.925, 8.568, 8.412], [1.727, 5.591, 6.102], [9.61, 1.001, 1.711], [8.177, 9.92, 3.289], [5.768, 5.051, 1.431], [0.292, 1.628, 8.985], [9.647, 10.467, 9.984], [10.874, 3.048, 6.199]]}}, "structure_relaxed_by_dft": {"cubic_cell_side_angstrom": 10.934, "positions_angstrom": {"Al": [[8.19, 7.11, 7.571], [2.53, 4.13, 1.078], [7.851, 9.669, 7.925], [6.807, 8.409, 5.237], [8.059, 6.957, 2.792], [3.004, 10.52, 2.423], [1.618, 2.078, 3.759], [6.141, 5.817, 4.449], [3.515, 4.44, 8.719], [9.762, 3.034, 3.675], [6.551, 3.039, 4.361], [4.082, 8.536, 4.546], [1.934, 7.908, 2.07]], "N": [[4.097, 5.264, 1.229], [2.508, 5.233, 10.142], [5.989, 1.451, 5.06], [9.65, 10.793, 3.002], [5.329, 4.632, 8.902]], "O": [[2.657, 2.582, 0.335], [5.699, 2.213, 7.817], [5.157, 7.197, 4.938], [10.112, 0.198, 0.428], [9.282, 3.284, 5.981], [6.511, 5.871, 2.669], [2.44, 3.574, 2.859], [7.05, 8.351, 6.995], [10.558, 2.208, 2.277], [2.876, 8.942, 5.677], [10.568, 4.554, 3.63], [8.891, 4.002, 0.346], [0.38, 9.344, 4.708], [10.773, 5.049, 9.494], [2.92, 5.189, 5.094], [1.541, 0.356, 3.288], [4.312, 0.471, 3.116], [0.582, 4.497, 6.14], [9.987, 0.607, 8.8], [8.909, 5.82, 6.726], [6.933, 10.934, 2.947], [0.16, 2.234, 4.796], [0.812, 9.32, 7.264], [6.919, 4.459, 5.511], [6.952, 2.664, 10.084], [7.775, 3.777, 7.929], [8.109, 9.526, 4.839], [0.483, 4.615, 1.074], [4.16, 1.044, 9.722], [5.018, 4.118, 4.023], [2.625, 7.594, 0.534], [0.79, 9.197, 2.102], [7.593, 6.925, 4.534], [4.677, 6.975, 9.937], [7.133, 0.113, 7.213], [6.372, 3.529, 1.511], [8.193, 1.609, 1.203], [1.115, 7.052, 5.883], [6.587, 5.696, 0.186], [10.756, 9.298, 9.824], [8.155, 9.971, 9.622], [3.26, 8.794, 2.974], [1.644, 0.891, 9.461], [7.969, 8.619, 2.357], [0.814, 7.242, 8.765], [4.374, 0.448, 7.083], [2.887, 2.504, 4.947], [9.505, 6.326, 2.08], [7.258, 6.614, 8.898], [0.414, 2.332, 7.543], [3.191, 2.873, 8.063], [2.805, 10.872, 0.768], [2.248, 5.431, 7.716], [10.861, 2.644, 10.194], [9.381, 8.405, 7.834], [8.065, 2.975, 3.579], [1.244, 6.458, 2.714], [5.465, 9.67, 4.733]], "Si": [[3.539, 6.401, 0.04], [1.324, 8.692, 5.856], [2.785, 1.112, 10.642], [0.27, 10.126, 3.291], [1.248, 5.77, 9.122], [10.423, 4.067, 10.77], [10.868, 5.569, 2.447], [7.616, 2.971, 0.598], [6.459, 3.384, 8.743], [4.104, 1.578, 8.219], [5.91, 0.918, 6.638], [5.663, 0.199, 3.92], [3.394, 3.858, 4.242], [5.999, 6.05, 9.651], [8.237, 4.408, 6.521], [10.921, 8.57, 8.421], [1.724, 5.593, 6.106], [9.611, 1.008, 1.718], [8.185, 9.922, 3.29], [5.77, 5.056, 1.43], [0.29, 1.622, 8.993], [9.635, 10.462, 9.994], [10.882, 3.044, 6.205]]}}, "run_times": ["melt and quench on the learned potential PET-MAD-S 1.6 (with VASP's single points, to correct its pressure), 6 runs (99 atoms): 6,602 to 10,008 s each on 4 vCPUs (AMD EPYC).", "r²SCAN+rVV10 relaxation in VASP, 6 runs (99 atoms): 216 to 898 s each on 16 vCPUs (AMD EPYC, Intel Xeon).", "r²SCAN response to a field in VASP, 4 runs (99 atoms): 564 to 1,256 s each on 16 vCPUs (AMD EPYC, Intel Xeon).", "r²SCAN+rVV10 force constants in VASP, 4 runs (99 atoms): 355 to 768 s each on 16 vCPUs (AMD EPYC, Intel Xeon).", "r²SCAN+rVV10 elastic constants in VASP, 5 runs (99 atoms): 585 to 1,316 s each on 16 vCPUs (AMD EPYC, Intel Xeon).", "HSE06 levels in VASP, 4 runs (99 atoms): 80 to 131 s each on 16 vCPUs (AMD EPYC, Intel Xeon).", "r²SCAN optical spectrum in VASP, 4 runs (99 atoms): 313 to 477 s each on 16 vCPUs (Intel Xeon).", "r²SCAN+rVV10 elastic constants in VASP, with no result: 603 s on 16 vCPUs (Intel Xeon)."]}